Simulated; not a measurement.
{"material": "amorphous Al₀.₅Ti₀.₅O₁.₅N₀.₁₇ on monolayer MoS₂", "family": "amorphous insulators on monolayer channels", "design": {"channel": "MoS2", "host": "Ti", "guest": "Al", "share": 0.5, "nitrogen": 0.1}, "what": "one periodic stack of amorphous Al₀.₅Ti₀.₅O₁.₅N₀.₁₇ and monolayer MoS₂, with two interfaces", "formula": "Al24Mo12Ti24H8N8O76S24", "method": "A stack is periodic, with one perfect trigonal prismatic sheet of 12 formula units between the two faces of a film of the insulator. The film was melted and quenched alone by the learned potential PET-MAD, with every mass set to 25 u, and four hydrogens on each face, which extra anions balance (two H₂O in an oxide). Restraints kept it within 21 Å, the anions apart, and each hydrogen on an anion near its face. That potential, with D3's dispersion, laid the sheet on the film and set the stack's height. Then r²SCAN+rVV10 relaxed its atoms for up to about eight steps at Γ, and r²SCAN at one other k-point lined up the sheet and the film's middle by the potentials at their atoms. The insulator's edges are medians over 6 cells of the glass alone, which PET-MAD quenched and r²SCAN relaxed. They are from PBE0 with 1/ε∞ of exact exchange, in one snapshot of PET-MAD's zero-point and 300 K vibrations. The sheet is cut from the 2H crystal, as r²SCAN+rVV10 relaxes that. Its edges are the free sheet's in HSE06, each moved as spin–orbit coupling moves r²SCAN's. The code is our DFT code, but for the crystal, the spin–orbit shifts and the glass's ε∞, which are VASP's.", "check_against_measurements": {"summary": "This method failed its check, against 20 barriers for holes by photoemission on MoS₂ and WS₂ of one or more layers. A change of insulator was 1.31 eV off (root mean square), where 0.5 was allowed and predicting no change gives 1.28. The values were 1.0 eV off, and the worst, one each of TiO₂ and ZnO, 2.5 eV. Three changes of channel on silica were 0.95 eV off, against 0.57. Six conduction edges by internal photoemission were from 0.4 eV too low to 1.4 eV too high. These figures are from before hydrogen was tethered to the anions in the melt. The channel's gap, which the barrier for electrons subtracts, is unchecked, as are the density, the permittivity and the bonds.", "properties": {}}, "caveats": ["The barriers rest on the dipoles of the film's faces, which the potential and the assumed amount of hydrogen set, and the standard errors leave that out. The potential feels no long-range field, and nothing keeps a film unpolarised. So a stack's barriers are for the film's middle, between faces whose own can differ by 2 eV. An insulator that is grown on a sheet may meet it quite differently, and its screening of the sheet's gap isn't included.", "A stack has a gap if r²SCAN gives it over 0.3 eV at its one k-point. The others are averaged in, and the mean is unsound if they are the majority.", "By our own rule, a cell is partly crystallised if its cations' strongest Bragg peak is over half a perfect crystal's. Glassy ones have 0.15 to 0.4 of it, and some lie between.", "The hybrid's gaps of these glasses can miss those of real films by about 2 eV either way. Silica's is 9.9 eV against a measured 8.9 (Afanas'ev and Stesmans, 2000).", "The quick quench leaves defects in some films, such as molecules of water, or silicon with under four anions."], "against_photoemission": "This very pair wasn't compared. In the check's Al₂O₃ on monolayer MoS₂, the insulator's conduction edge over the channel's valence edge is 0.31 eV above one group's measured value, and the barrier for holes is 0.61 eV below one group's measured value. In the check's Al₂O₃ on multilayer MoS₂, the barrier for holes is within 0.1 eV of the median of 2 series of measurements (whose values span 0.0 eV). In the check's TiO₂ on monolayer MoS₂, the barrier for holes is within 0.1 eV of one group's measured value. In the check's TiO₂ on multilayer MoS₂, the barrier for holes is 2.49 eV above one group's measured value. Those two groups' measurements conflict by about 2.5 eV, once the calculated change with thickness is allowed for. In the check's Al₀.₅₇Hf₀.₄₃O₁.₇₂ on multilayer MoS₂, the barrier for holes is 0.18 eV below one group's measured value. In the check's Al₀.₇₁Hf₀.₂₉O₁.₆₅ on multilayer MoS₂, the barrier for holes is 0.25 eV below one group's measured value. Nitrogen moves the valence edge, and this design may miss by another amount.", "this_stack": {"electron_barrier_ev": 1.163, "hole_barrier_ev": 1.621, "r2scan_gap_at_one_k_point_ev": 1.985}, "mean_of_all_stacks": {"electron_barrier_ev": 1.05, "hole_barrier_ev": 1.733, "percent_with_a_gap": 100.0}, "partly_crystallised": false, "strongest_bragg_peak_of_the_cations": 0.32, "closest_pair_across_without_hydrogen": {"atoms": "S–O", "angstrom": 3.06}, "hydrogens_on_no_anion": 0, "oxygens_with_two_or_more_hydrogens": 0, "quench_ps": 14.7, "structure_from_learned_potential": {"lattice_angstrom": [[11.0, 0.0, 0.0], [-5.5, 9.526, 0.0], [0.0, 0.0, 25.638]], "sites_fractional": [["Mo", 0.1773, 0.6577, 0.0607], ["S", 0.8444, 0.3241, 0.9999], ["S", 0.8452, 0.3256, 0.121], ["Mo", 0.3439, 0.991, 0.061], ["S", 0.0115, 0.6587, 0.0002], ["S", 0.0106, 0.6582, 0.1214], ["Mo", 0.1791, 0.1579, 0.0608], ["S", 0.8446, 0.8238, 0.9996], ["S", 0.8445, 0.8246, 0.121], ["Mo", 0.3445, 0.491, 0.0606], ["S", 0.0135, 0.1587, 0.0002], ["S", 0.0117, 0.1577, 0.1204], ["Mo", 0.5092, 0.8223, 0.0605], ["S", 0.178, 0.4915, 1.0], ["S", 0.1779, 0.4917, 0.1212], ["Mo", 0.511, 0.3252, 0.0609], ["S", 0.1779, 0.9913, 0.0001], ["S", 0.1771, 0.9908, 0.1216], ["Mo", 0.6773, 0.6575, 0.0605], ["S", 0.3449, 0.3246, 0.0001], ["S", 0.3447, 0.3253, 0.1215], ["Mo", 0.8452, 0.9904, 0.0598], ["S", 0.5108, 0.6572, 0.9998], ["S", 0.5106, 0.6573, 0.1212], ["Mo", 0.6773, 0.1578, 0.0606], ["S", 0.3439, 0.824, 0.0006], ["S", 0.3435, 0.8239, 0.1215], ["Mo", 0.8443, 0.4916, 0.0604], ["S", 0.5108, 0.1586, 0.0003], ["S", 0.511, 0.1586, 0.1216], ["Mo", 0.0111, 0.8247, 0.0607], ["S", 0.6769, 0.4908, 1.0], ["S", 0.678, 0.492, 0.1214], ["Mo", 0.0119, 0.325, 0.0605], ["S", 0.6764, 0.9902, 0.0001], ["S", 0.6776, 0.9892, 0.1197], ["Ti", 0.8562, 0.8242, 0.481], ["Ti", 0.8981, 0.3019, 0.6667], ["O", 0.9276, 0.2556, 0.3209], ["O", 0.4751, 0.6103, 0.3783], ["Ti", 0.3903, 0.9792, 0.8224], ["Ti", 0.855, 0.1466, 0.5443], ["O", 0.6955, 0.1551, 0.701], ["O", 0.4849, 0.8565, 0.4115], ["O", 0.55, 0.2303, 0.4601], ["N", 0.5157, 0.7325, 0.5839], ["O", 0.4044, 0.9793, 0.2479], ["O", 0.9359, 0.1293, 0.6714], ["O", 0.8517, 0.2789, 0.5951], ["O", 0.7782, 0.7694, 0.5475], ["O", 0.7955, 0.0408, 0.7911], ["Ti", 0.971, 0.5367, 0.7474], ["O", 0.5707, 0.1391, 0.8055], ["O", 0.7136, 0.0952, 0.4174], ["Ti", 0.197, 0.7825, 0.6589], ["O", 0.6015, 0.286, 0.6316], ["O", 0.1214, 0.0038, 0.716], ["O", 0.3103, 0.7356, 0.3145], ["O", 0.2229, 0.1932, 0.6417], ["Al", 0.5516, 0.1428, 0.2603], ["Ti", 0.1541, 0.3846, 0.7816], ["Ti", 0.7149, 0.243, 0.4414], ["Al", 0.6694, 0.8543, 0.5418], ["Al", 0.6034, 0.6403, 0.4267], ["O", 0.932, 0.6456, 0.7965], ["Al", 0.7749, 0.8619, 0.7878], ["O", 0.0909, 0.7376, 0.7227], ["Ti", 0.0396, 0.8596, 0.7622], ["O", 0.1088, 0.3921, 0.6538], ["Ti", 0.3391, 0.2132, 0.3153], ["Al", 0.9381, 0.0939, 0.8415], ["O", 0.4175, 0.7362, 0.7093], ["O", 0.8037, 0.981, 0.4919], ["Al", 0.7108, 0.6804, 0.6961], ["O", 0.9403, 0.303, 0.7461], ["O", 0.6885, 0.1312, 0.2248], ["O", 0.5792, 0.5307, 0.7239], ["Al", 0.4326, 0.7094, 0.7749], ["Ti", 0.7561, 0.1838, 0.7672], ["O", 0.2736, 0.1962, 0.4757], ["O", 0.2318, 0.6482, 0.4223], ["O", 0.072, 0.27, 0.8344], ["Ti", 0.1661, 0.9443, 0.5025], ["N", 0.9475, 0.9316, 0.8249], ["N", 0.325, 0.6791, 0.5115], ["O", 0.4015, 0.2973, 0.7891], ["Al", 0.7853, 0.1087, 0.2816], ["Al", 0.8415, 0.9649, 0.6438], ["Al", 0.8952, 0.7279, 0.5885], ["O", 0.2398, 0.9942, 0.7944], ["O", 0.2707, 0.6875, 0.619], ["O", 0.4215, 0.3037, 0.3754], ["Al", 0.7531, 0.4592, 0.6333], ["N", 0.3072, 0.9764, 0.6488], ["O", 0.263, 0.0164, 0.3368], ["Ti", 0.1039, 0.9195, 0.3838], ["O", 0.1233, 0.5376, 0.7732], ["O", 0.8541, 0.0727, 0.9001], ["O", 0.2135, 0.263, 0.2962], ["O", 0.034, 0.9494, 0.4481], ["O", 0.7734, 0.6417, 0.444], ["O", 0.5479, 0.9332, 0.5113], ["Ti", 0.4144, 0.8409, 0.5691], ["O", 0.9924, 0.7914, 0.5199], ["O", 0.9482, 0.1577, 0.2404], ["Al", 0.6619, 0.9237, 0.4409], ["O", 0.8314, 0.524, 0.5706], ["O", 0.767, 0.6262, 0.642], ["O", 0.394, 0.8255, 0.8088], ["O", 0.4721, 0.2463, 0.2687], ["O", 0.85, 0.8018, 0.7382], ["Al", 0.5014, 0.4971, 0.7855], ["Al", 0.1998, 0.5053, 0.6001], ["O", 0.0801, 0.4832, 0.551], ["Ti", 0.4399, 0.3063, 0.4452], ["O", 0.9539, 0.9065, 0.6231], ["O", 0.3502, 0.5224, 0.7922], ["O", 0.7329, 0.9442, 0.3031], ["O", 0.5191, 0.9496, 0.6295], ["Ti", 0.8985, 0.5779, 0.4247], ["O", 0.6007, 0.7445, 0.4807], ["Ti", 0.3527, 0.8323, 0.4651], ["O", 0.1635, 0.3856, 0.4692], ["Al", 0.795, 0.5087, 0.8318], ["O", 0.6893, 0.8257, 0.6738], ["O", 0.9875, 0.5459, 0.4775], ["O", 0.9894, 0.9514, 0.3479], ["O", 0.0098, 0.7172, 0.374], ["O", 0.1206, 0.4617, 0.2605], ["O", 0.2419, 0.9066, 0.437], ["O", 0.4939, 0.4848, 0.4694], ["O", 0.1849, 0.264, 0.7382], ["N", 0.8892, 0.4613, 0.6791], ["O", 0.7626, 0.9955, 0.5884], ["N", 0.305, 0.4377, 0.5642], ["Al", 0.5218, 0.7966, 0.6549], ["O", 0.6738, 0.1864, 0.3118], ["Al", 0.8028, 0.86, 0.336], ["Al", 0.8269, 0.3368, 0.3324], ["O", 0.1861, 0.051, 0.5572], ["O", 0.2997, 0.8955, 0.529], ["Ti", 0.1578, 0.0127, 0.6282], ["O", 0.7674, 0.374, 0.7811], ["N", 0.089, 0.7897, 0.2637], ["O", 0.0639, 0.7627, 0.6169], ["O", 0.0274, 0.1874, 0.55], ["Ti", 0.9382, 0.6755, 0.3006], ["O", 0.9077, 0.486, 0.289], ["N", 0.8067, 0.4041, 0.3949], ["Ti", 0.5093, 0.1193, 0.6633], ["O", 0.4538, 0.1743, 0.7231], ["O", 0.7356, 0.8296, 0.4025], ["Ti", 0.1998, 0.2917, 0.5173], ["Al", 0.5638, 0.2951, 0.7825], ["Al", 0.1526, 0.5381, 0.4837], ["O", 0.6002, 0.7305, 0.7935], ["O", 0.838, 0.482, 0.893], ["Ti", 0.3722, 0.6938, 0.3737], ["Ti", 0.2662, 0.87, 0.2901], ["O", 0.6235, 0.468, 0.8231], ["O", 0.7955, 0.7087, 0.3073], ["Al", 0.2802, 0.1517, 0.7497], ["Al", 0.0765, 0.293, 0.2818], ["Al", 0.9049, 0.4326, 0.5427], ["O", 0.8224, 0.276, 0.5011], ["Ti", 0.438, 0.5983, 0.5284], ["O", 0.3677, 0.9839, 0.8919], ["Al", 0.1184, 0.2422, 0.6745], ["H", 0.2088, 0.5468, 0.2656], ["H", 0.6764, 0.0824, 0.1921], ["H", 0.9949, 0.4875, 0.2733], ["H", 0.9607, 0.1036, 0.2138], ["H", 0.9345, 0.5244, 0.9031], ["H", 0.852, 0.152, 0.9145], ["H", 0.3838, 0.926, 0.916], ["H", 0.9591, 0.8876, 0.8581]]}, "structure_after_r2scan": {"lattice_angstrom": [[11.0, 0.0, 0.0], [-5.5, 9.526, 0.0], [0.0, 0.0, 25.638]], "sites_fractional": [["Mo", 0.1927, 0.6245, 0.0621], ["S", 0.8596, 0.2915, 0.001], ["S", 0.8605, 0.2925, 0.1226], ["Mo", 0.3593, 0.9582, 0.0621], ["S", 0.0266, 0.6253, 0.0012], ["S", 0.0259, 0.6246, 0.1231], ["Mo", 0.1941, 0.1247, 0.0623], ["S", 0.8598, 0.7915, 0.0009], ["S", 0.86, 0.7916, 0.1231], ["Mo", 0.3595, 0.4579, 0.0621], ["S", 0.0277, 0.1244, 0.0014], ["S", 0.0269, 0.1244, 0.1225], ["Mo", 0.5256, 0.7908, 0.0623], ["S", 0.193, 0.4581, 0.001], ["S", 0.1928, 0.4578, 0.123], ["Mo", 0.5266, 0.2926, 0.0621], ["S", 0.1929, 0.9582, 0.0013], ["S", 0.1933, 0.9579, 0.1234], ["Mo", 0.6931, 0.625, 0.0622], ["S", 0.3598, 0.2915, 0.001], ["S", 0.3601, 0.292, 0.1232], ["Mo", 0.8598, 0.9578, 0.0618], ["S", 0.5263, 0.6247, 0.0012], ["S", 0.5259, 0.6243, 0.1231], ["Mo", 0.6931, 0.1251, 0.062], ["S", 0.3596, 0.7914, 0.0013], ["S", 0.359, 0.7912, 0.1232], ["Mo", 0.8594, 0.4584, 0.0618], ["S", 0.5268, 0.1257, 0.0013], ["S", 0.5255, 0.1257, 0.1225], ["Mo", 0.0265, 0.7918, 0.0622], ["S", 0.6925, 0.4586, 0.0012], ["S", 0.6935, 0.4586, 0.1232], ["Mo", 0.0266, 0.2915, 0.0619], ["S", 0.6919, 0.957, 0.0014], ["S", 0.6928, 0.9572, 0.1226], ["Ti", 0.8498, 0.8345, 0.4801], ["Ti", 0.8902, 0.3088, 0.6666], ["O", 0.9298, 0.2646, 0.3212], ["O", 0.4677, 0.6211, 0.3785], ["Ti", 0.3857, 0.9838, 0.8231], ["Ti", 0.8508, 0.1596, 0.5439], ["O", 0.6914, 0.1634, 0.7011], ["O", 0.4809, 0.868, 0.4124], ["O", 0.5448, 0.2405, 0.4619], ["N", 0.5108, 0.7423, 0.5844], ["O", 0.4012, 0.9878, 0.245], ["O", 0.9313, 0.1385, 0.671], ["O", 0.8476, 0.2887, 0.5944], ["O", 0.7696, 0.7792, 0.5462], ["O", 0.7949, 0.0517, 0.7914], ["Ti", 0.9667, 0.5427, 0.747], ["O", 0.5637, 0.1432, 0.8057], ["O", 0.7087, 0.1064, 0.4157], ["Ti", 0.1864, 0.7873, 0.6581], ["O", 0.5974, 0.2931, 0.6312], ["O", 0.1183, 0.0107, 0.7158], ["O", 0.3073, 0.7535, 0.3159], ["O", 0.218, 0.2015, 0.6418], ["Al", 0.5517, 0.148, 0.2585], ["Ti", 0.1538, 0.3961, 0.7812], ["Ti", 0.7083, 0.2528, 0.4408], ["Al", 0.6617, 0.8668, 0.5406], ["Al", 0.5952, 0.6489, 0.4268], ["O", 0.9272, 0.6487, 0.7967], ["Al", 0.775, 0.8728, 0.7883], ["O", 0.0853, 0.7443, 0.7226], ["Ti", 0.038, 0.8675, 0.7624], ["O", 0.1031, 0.4002, 0.6535], ["Ti", 0.3425, 0.2231, 0.3145], ["Al", 0.9377, 0.1058, 0.8419], ["O", 0.4146, 0.7367, 0.7086], ["O", 0.7959, 0.9908, 0.4903], ["Al", 0.7074, 0.6895, 0.6968], ["O", 0.935, 0.3134, 0.745], ["O", 0.6827, 0.1242, 0.2235], ["O", 0.5769, 0.538, 0.7243], ["Al", 0.4324, 0.7165, 0.7744], ["Ti", 0.7523, 0.1916, 0.7672], ["O", 0.2656, 0.2063, 0.4735], ["O", 0.2251, 0.6604, 0.4225], ["O", 0.0687, 0.2826, 0.8339], ["Ti", 0.1604, 0.9561, 0.5015], ["N", 0.9473, 0.9436, 0.8249], ["N", 0.3192, 0.6908, 0.5117], ["O", 0.3962, 0.3022, 0.789], ["Al", 0.7873, 0.1181, 0.2807], ["Al", 0.8376, 0.9752, 0.6426], ["Al", 0.8868, 0.7375, 0.5874], ["O", 0.2348, 0.9982, 0.7945], ["O", 0.262, 0.6946, 0.6184], ["O", 0.4247, 0.3138, 0.3749], ["Al", 0.7457, 0.4689, 0.6327], ["N", 0.3019, 0.9812, 0.6459], ["O", 0.263, 0.0266, 0.3359], ["Ti", 0.1021, 0.9294, 0.3833], ["O", 0.1233, 0.5471, 0.7716], ["O", 0.8568, 0.0855, 0.9011], ["O", 0.214, 0.2687, 0.2957], ["O", 0.0276, 0.9575, 0.4471], ["O", 0.7658, 0.6502, 0.444], ["O", 0.5381, 0.9439, 0.5145], ["Ti", 0.4033, 0.8529, 0.5713], ["O", 0.9855, 0.8033, 0.5196], ["O", 0.9496, 0.1676, 0.2401], ["Al", 0.6609, 0.9345, 0.437], ["O", 0.8235, 0.5333, 0.5699], ["O", 0.7607, 0.6363, 0.6415], ["O", 0.3897, 0.8324, 0.8066], ["O", 0.4746, 0.2539, 0.2679], ["O", 0.8476, 0.8096, 0.7388], ["Al", 0.4974, 0.501, 0.7857], ["Al", 0.1909, 0.5122, 0.5998], ["O", 0.0737, 0.4935, 0.5506], ["Ti", 0.4354, 0.3159, 0.445], ["O", 0.9498, 0.9176, 0.6212], ["O", 0.3501, 0.5306, 0.793], ["O", 0.7321, 0.9536, 0.3031], ["O", 0.5167, 0.9577, 0.6315], ["Ti", 0.8923, 0.5888, 0.4242], ["O", 0.591, 0.7553, 0.4795], ["Ti", 0.3516, 0.8461, 0.4673], ["O", 0.1502, 0.3954, 0.4668], ["Al", 0.7899, 0.5118, 0.832], ["O", 0.6885, 0.8362, 0.6736], ["O", 0.9806, 0.5577, 0.4775], ["O", 0.9874, 0.9596, 0.3465], ["O", 0.0054, 0.7264, 0.3741], ["O", 0.1241, 0.4704, 0.2616], ["O", 0.2384, 0.9186, 0.4371], ["O", 0.4872, 0.4933, 0.4689], ["O", 0.1815, 0.2728, 0.7379], ["N", 0.8824, 0.4698, 0.6786], ["O", 0.7586, 0.0062, 0.5874], ["N", 0.2967, 0.4479, 0.5621], ["Al", 0.5201, 0.8048, 0.6552], ["O", 0.678, 0.1985, 0.3088], ["Al", 0.8007, 0.8673, 0.3353], ["Al", 0.8289, 0.3462, 0.3324], ["O", 0.184, 0.0624, 0.5565], ["O", 0.2915, 0.9049, 0.53], ["Ti", 0.1527, 0.0221, 0.6269], ["O", 0.7599, 0.3777, 0.781], ["N", 0.0838, 0.8007, 0.2643], ["O", 0.0542, 0.7697, 0.6167], ["O", 0.0232, 0.1971, 0.5486], ["Ti", 0.934, 0.6829, 0.3008], ["O", 0.9109, 0.4965, 0.2896], ["N", 0.8024, 0.4137, 0.3944], ["Ti", 0.5041, 0.1259, 0.6628], ["O", 0.448, 0.1792, 0.7226], ["O", 0.7324, 0.8381, 0.4018], ["Ti", 0.1922, 0.3042, 0.5137], ["Al", 0.5579, 0.2992, 0.7829], ["Al", 0.1458, 0.5508, 0.4831], ["O", 0.6003, 0.7427, 0.7937], ["O", 0.8357, 0.4794, 0.8918], ["Ti", 0.365, 0.7054, 0.3744], ["Ti", 0.264, 0.8837, 0.2886], ["O", 0.6183, 0.4719, 0.8237], ["O", 0.7891, 0.7132, 0.3084], ["Al", 0.2748, 0.1579, 0.7494], ["Al", 0.0779, 0.301, 0.2818], ["Al", 0.8991, 0.4444, 0.5415], ["O", 0.817, 0.2872, 0.5003], ["Ti", 0.4332, 0.6111, 0.5294], ["O", 0.3646, 0.9799, 0.8929], ["Al", 0.1136, 0.2512, 0.6743], ["H", 0.2159, 0.5505, 0.2575], ["H", 0.6619, 0.0616, 0.1943], ["H", 0.9981, 0.4998, 0.274], ["H", 0.9624, 0.1213, 0.2105], ["H", 0.9318, 0.5242, 0.9028], ["H", 0.861, 0.1663, 0.9173], ["H", 0.3735, 0.914, 0.9152], ["H", 0.9603, 0.9017, 0.8584]]}, "definitions": "The barrier for holes is the channel's valence edge less the insulator's, and that for electrons is the insulator's conduction edge less the channel's. By our own rule, the glass's valence edge passes over one filled level for every 20 anions, which in oxides usually puts it 0.2 to 0.7 eV under the highest, and with nitrogen can put it further. Its conduction edge passes over up to as many empty levels that are spread over fewer than ten atoms.", "run_times": ["r²SCAN and HSE06 on the channel in our DFT code, 2 runs (3 to 12 atoms): 8 to 30 s each on 16 vCPUs (AMD EPYC, Intel Xeon).", "melt, quench and vibrations of the glass with PET-MAD, 6 runs (112 atoms): 2,227 to 2,305 s each on 4 vCPUs (AMD EPYC).", "r²SCAN relaxation of the glass in our DFT code, 6 runs (112 atoms): 220 to 938 s each on 16 vCPUs (AMD EPYC).", "levels of the glass in our DFT code, once with HSE06 and twice with dielectric-dependent PBE0, 6 runs (112 atoms): 280 to 652 s each on 16 vCPUs (AMD EPYC).", "melt and quench of the film with PET-MAD, 16 runs (140 atoms): 2,239 to 4,542 s each on 4 vCPUs (AMD EPYC).", "relaxation of the sheet on the film with PET-MAD and D3, 16 runs (176 atoms): 409 to 1,082 s each on 4 vCPUs (AMD EPYC).", "r²SCAN+rVV10 relaxation of the stack in our DFT code, 16 runs (176 atoms): 71 to 265 s each on 16 vCPUs (AMD EPYC, Intel Xeon)."]}